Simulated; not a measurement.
{"formula": "YFe12B6", "space_group": "R-3m", "property": "Bader charges", "method": {"name": "r²SCAN, with Bader's analysis of the density", "program": "our DFT code", "known_error": "In our tests on over 100 crystals, our DFT code's and VASP's mean charges of an element differed by 0.01 e in the median, and by about 0.3 e at most, in perchlorates, where our DFT code's match a calculation with all the electrons."}, "notes": ["Sites are numbered by element in the order of the structure's list, and are given only where an element's atoms differ by 0.05 e or more.", "A Bader charge is not an oxidation state: in a salt it's usually smaller, and in an alloy it also counts how the atoms share the space.", "Our own script averages the atoms' charges, and gives any maximum of the density on a bond between two like atoms of a non-metal or metalloid to those atoms.", "Electrons between the atoms, as in an electride, count as an atom's unless the density has a maximum there.", "The remaining notes are on the crystal's structure and ground state.", "r²SCAN puts the magnetic metals Cr, Fe and Co too low in energy beside many of their compounds, so one that has been made can seem unstable, most of all where that element is among its competing phases.", "r²SCAN can give a metal moments that are too large, or that the real one lacks, and can choose the wrong order."], "values": {"mean_charges_e": {"Y": 1.77, "Fe": 0.24, "B": -0.78}, "charges_of_unlike_sites_e": {"Fe1": 0.19, "Fe2": 0.3}, "mean_basin_volumes_Å3": {"Y": 14.5, "Fe": 10.7, "B": 9.3}}, "structure": {"cell": {"a": 9.622, "c": 7.418}, "sites": [["Y", "3a", 0, 0, 0], ["Fe", "18g", 0.3749, 0, 0.5], ["Fe", "18h", 0.0892, 0.9108, 0.3593], ["B", "18h", 0.1548, 0.8452, 0.6083]], "relaxed_in": "r²SCAN", "starting_structure": "a calculated one from the Alexandria database"}, "ground_state": {"method": "r²SCAN", "program": "our DFT code", "energy_above_hull_meV_per_atom": 73, "magnetic_order": "ferromagnetic"}, "run_times": {"this_property": ["Our DFT code, r²SCAN single point with Bader charges (19 atoms, 400 k-points, spin-polarised): 96 s on 16 vCPUs (Intel Xeon)."]}}